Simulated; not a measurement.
{"formula": "Rb4Au2AsP", "space_group": "Amm2", "property": "refractive index and optical absorption", "method": {"name": "r²SCAN+rVV10 by independent particles, moved to HSE06's gap, without excitons, local fields, phonons or spin–orbit coupling", "program": "dft", "known_error": "In our tests on 54 crystals with direct gaps over 1.2 eV, it missed the refractive index measured below the gap by 3% on average, while Abbe numbers were about a quarter too high, and absorption near the edge was often only half the measured."}, "notes": ["If p, d or f levels of Au form a band edge, spin–orbit coupling mixes them, which can brighten a weak or forbidden transition, though not one that parity forbids, and can shrink the spread between polarisations.", "The onsets share the error of HSE06's gap. In our tests on 150 semiconductors to which it gave 1 to 4 eV, HSE06 missed the measured gap by 0.3 eV on average, and was up to about 1 eV too narrow in ionic ones.", "The remaining notes are on the crystal's structure and ground state.", "The gap in r²SCAN+rVV10 is typically 20 to 30% too narrow, by our tests."], "caution": "Some of these results are doubtful; see the notes after them.", "structure": {"cell": {"a": 6.332, "b": 10.263, "c": 7.64}, "sites": [["Rb", "4d", 0, 0.1702, 0], ["Rb", "4e", 0.5, 0.1715, 0.2984], ["Au", "4c", 0.2538, 0, 0.6567], ["As", "2a", 0, 0, 0.4044], ["P", "2b", 0.5, 0, 0.8942]], "relaxed_in": "r²SCAN+rVV10", "starting_structure": "a calculated one from the Open Quantum Materials Database"}, "values": {"refractive_index_at_long_wavelengths": 2.57, "electronic_permittivity": 6.59, "refractive_index_at_589_nm": 3.13, "refractive_index_at_589_nm_by_polarisation": {"along a": 3.38, "along b": 2.59, "along c": 3.37}, "birefringence_at_long_wavelengths": 0.512, "birefringence_at_589_nm": 0.781, "abbe_number": null, "onset_of_direct_absorption_at_1_per_μm_eV": 2.03, "onset_above_band_gap_eV": 0.53, "onset_of_direct_absorption_at_10_per_μm_eV": 2.41, "direct_absorption_at_589_nm_per_μm": 1.9, "efficiency_of_an_ideal_solar_cell_0.5_μm_thick_by_direct_absorption_percent": 20.3}, "ground_state": {"method": "r²SCAN+rVV10", "program": "dft", "energy_above_hull_meV_per_atom": 0, "magnetic_order": "none"}, "notes_on_the_results": {"notes": ["Every transition is moved up by 0.36 eV, which makes the least direct gap 1.50 eV, as in HSE06. That is also its band gap.", "The transition across r²SCAN+rVV10's least direct gap, at Γ, is weak: its Kane energy 2|p|²/m is 0.33 eV, as a mean over polarisations (0.00 along a, 0.98 along b and 0.00 along c). The first transition at that point whose mean Kane energy is 1 eV or more lies 1.00 eV higher.", "Direct absorption that is under 1 per μm, but can still matter in a thick piece, begins at the least direct gap of 1.50 eV.", "Some polarisation reaches 1 per μm at 1.55 eV, and at 2.39 eV all of them do, a spread of 0.84 eV. By axis, it is first reached at 2.39 eV along a, 1.55 eV along b and 2.04 eV along c. In between, the strongest absorption falls back to 1.3 per μm, at 1.98 eV.", "Up to 9 eV, the mean ε₂, smoothed by 0.1 eV, has a peak of 11 at 3.5 eV.", "Light of 589 nm lies above the direct gap, so the index there is the real part of a complex one, which we haven't tested and which can change fast with the wavelength. The mean index rises by 0.3956 from 656 to 486 nm, for an Abbe number of 5.4, which doesn't count, since the crystal absorbs at or near those wavelengths.", "Sunlight (AM1.5G) offers 28.9 mA/cm² above the band gap of 1.50 eV, of which a film 500 nm thick on a mirror, with no reflection at its front, absorbs 18.5. With only the radiative loss of a perfect absorber with that gap, a film's efficiency would be 20.3%.", "Spin–orbit coupling, which is left out, narrows the least direct gap by 0.07 eV, and may move the onsets by as much."]}, "run_times": {"this_property": ["HSE06 single point with band energies (8 atoms, 105 k-points, bands at 4 k-points): 45 s on 16 vCPUs (Intel Xeon).", "r²SCAN+rVV10 single point with independent-particle optics (8 atoms, 72 k-points, 36-point k-mesh for the optics, 91 bands, k·p interpolation between the k-points): 82 s on 4 vCPUs (Intel Xeon).", "r²SCAN+rVV10 single point with independent-particle optics (8 atoms, 72 k-points, 1 k-point for the optics, 14 empty bands): 48 s on 4 vCPUs (Intel Xeon).", "Together these used 21 vCPU-minutes."]}}